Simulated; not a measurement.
{"formula": "YMg2Pt4Al", "space_group": "R-3m", "property": "orbital make-up of the electronic states", "method": {"name": "r²SCAN, with Löwdin's projections of the states", "program": "our DFT code", "known_error": "In our tests on 61 crystals, our DFT code and VASP agreed within 0.05 eV on a centre and 1 point on a share nine times in ten, but another choice of orbitals often changes a share by 10 to 60% of itself, and typically moves a centre by 0.1 eV, or by 0.3 for an early metal's d and 0.7 for a metal's p."}, "notes": ["Our DFT code projects the states on free atoms' orbitals, made orthogonal by Löwdin's method, and our own script averages over energy, so counts and shares are approximate.", "A shell's centre is the mean energy of the middle 80% of its filled states, over all its element's atoms, and its marks are the means around their 10% and 90% points. Its count includes its share of the bonds, so a formally empty shell has one too.", "Energies are from the Fermi level, and states are counted down to −12 eV, or −17 for Y 4d and Al 3p. A shell may have gaps between its marks, so its centre is a mean and needn't be a level. Weight in a distant band can pull a mark far out, and the centre too.", "Densities of states are of both spins, and are converged to about 5%, except beside narrow peaks and in dips. Those at the Fermi level are averaged over about 0.1 eV, so beside a steep edge they take in its tail.", "The d shell of Y is wide enough to take in part of the neighbours' states, so its weight in the filled states and at the Fermi level can be too high.", "These states are calculated without spin–orbit coupling, which would split Pt 5d."], "caution": "Some of these results are doubtful; see the notes after them.", "structure": {"cell": {"a": 4.462, "c": 23.65}, "sites": [["Y", "3a", 0, 0, 0], ["Mg", "6c", 0, 0, 0.2457], ["Pt", "6c", 0, 0, 0.1316], ["Pt", "6c", 0, 0, 0.3952], ["Al", "3b", 0, 0, 0.5]], "relaxed_in": "r²SCAN", "starting_structure": "a calculated one from the Alexandria database"}, "values": {"filled_shells": {"Y 4d": {"electrons_per_atom": 2.1, "centre_eV": -2.8, "lower_mark_eV": -5.1, "upper_mark_eV": -0.4}, "Pt 5d": {"electrons_per_atom": 9.2, "centre_eV": -3.4, "lower_mark_eV": -5.0, "upper_mark_eV": -1.8}, "Al 3p": {"electrons_per_atom": 2.4, "centre_eV": -4.49, "lower_mark_eV": -6.9, "upper_mark_eV": -0.7}}, "states_at_the_fermi_level_per_eV_per_atom": 0.36, "mean_states_per_eV_per_atom_in_ranges_from_the_fermi_level": {"−1.5 to 0 eV": 0.39, "−0.3 to 0 eV": 0.43, "0 to 0.3 eV": 0.32, "0 to 1.5 eV": 0.33}, "shares_at_the_fermi_level_percent": {"Pt 5d": 29, "Y 4d": 16, "Al 3p": 11, "the rest": 43}, "states_at_the_fermi_level_per_eV_per_atom_of_its_element": {"Y 4d": 0.47, "Pt 5d": 0.22, "Al 3p": 0.34}}, "ground_state": {"method": "r²SCAN", "program": "our DFT code", "energy_above_hull_meV_per_atom": 79, "magnetic_order": "none"}, "notes_on_the_results": {"notes": ["Within 1.5 eV of the Fermi level the density of states, per eV and atom and averaged over about 0.1 eV, is highest (0.54) at the lower end of that range. Within 1.5 eV of the Fermi level it is lowest (0.26) at +1.00 eV.", "The rest of the states lies in shells that aren't named, such as most elements' outer s, or in no orbital, as between the atoms. At the Fermi level it is so large that the named shells are a poor description. Most metals' empty p shells aren't projected on, so their neighbours' counts and shares take in part of that weight."]}, "run_times": {"this_property": ["Our DFT code, r²SCAN single point with density of states (8 atoms, 9×9×9 k-mesh, 17×17×17 k-mesh for the density of states): 21 s on 16 vCPUs (AMD EPYC)."]}}